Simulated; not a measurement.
{"formula": "SrCaGa4", "space_group": "Imm2", "property": "Bader charges", "method": {"name": "r²SCAN, with Bader's analysis of the density", "program": "our DFT code", "known_error": "In our tests on over 100 crystals, our DFT code's and VASP's mean charges of an element differed by 0.01 e in the median, and by about 0.3 e at most, in perchlorates, where our DFT code's match a calculation with all the electrons."}, "notes": ["A Bader charge is not an oxidation state: in a salt it's usually smaller, and in an alloy it also counts how the atoms share the space.", "Our own script averages the atoms' charges, and gives any maximum of the density on a bond between two like atoms of a non-metal or metalloid to those atoms.", "Electrons between the atoms, as in an electride, count as an atom's unless the density has a maximum there."], "values": {"mean_charges_e": {"Sr": 1.29, "Ca": 1.34, "Ga": -0.66}, "mean_basin_volumes_Å3": {"Sr": 19.2, "Ca": 15.1, "Ga": 24.8}}, "structure": {"cell": {"a": 4.622, "b": 7.594, "c": 7.6}, "sites": [["Sr", "2a", 0, 0, 0], ["Ca", "2b", 0, 0.5, 0.0906], ["Ga", "4d", 0, 0.1839, 0.3951], ["Ga", "4d", 0, 0.318, 0.7154]], "relaxed_in": "r²SCAN", "starting_structure": "a calculated one from the Alexandria database"}, "ground_state": {"method": "r²SCAN", "program": "our DFT code", "energy_above_hull_meV_per_atom": 43, "magnetic_order": "none"}, "run_times": {"this_property": ["Our DFT code, r²SCAN single point with Bader charges (6 atoms, 768 k-points): 26 s on 4 vCPUs (AMD EPYC)."]}}